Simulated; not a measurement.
{"formula": "TlGeRuO6", "space_group": "P312", "property": "electric field gradients and quadrupole couplings", "method": {"name": "r²SCAN", "program": "dft", "known_error": "In our tests on 74 crystals, none a known magnet or with a U, 83 quadrupole couplings lay typically 10% from the measured ones, but small ones can be far off, and in four salts with nearly degenerate d orbitals Fe's Mössbauer splittings were mostly 1.6 to 3 times too large."}, "notes": ["The gradients are for atoms at rest. Vzz is the tensor's principal value of largest size. A coupling is the size of eQVzz/h, for the isotope's tabulated quadrupole moment Q (Stone, IAEA, INDC(NDS)-0833, 2021).", "Spin–orbit coupling is left out, which can move the gradients at and beside Tl. In our tests it moved some heavy elements' by next to nothing, and Bi's in Bi₂Se₃ by over half.", "We haven't compared a gradient at Tl with measurement, so the known error doesn't cover it.", "The remaining notes are on the crystal's structure and ground state.", "The magnetic orders were compared without spin–orbit coupling, which is strong on Ru, and can change which is lowest.", "r²SCAN can choose the wrong magnetic order, or give one to a crystal that really has none."], "caution": "The crystal's structure or ground state is in some doubt; see the notes after the results.", "structure": {"cell": {"a": 5.07, "c": 4.707}, "sites": [["Tl", "1a", 0, 0, 0], ["Ge", "1d", "1/3", "2/3", 0.5], ["Ru", "1f", "2/3", "1/3", 0.5], ["O", "6l", 0.0073, 0.3713, 0.2794]], "relaxed_in": "r²SCAN", "starting_structure": "a calculated one from the Alexandria database"}, "values": {"sites": {"Tl": {"Vzz_1e21_V_per_m2": -3.9, "asymmetry": 0.24}, "Ge": {"Vzz_1e21_V_per_m2": 1.62, "asymmetry": 0.03, "isotope": "73Ge", "quadrupole_coupling_size_MHz": 7.67, "highest_NQR_line_MHz": 1.28}, "Ru": {"Vzz_1e21_V_per_m2": 2.39, "asymmetry": 0.19, "isotope": "101Ru", "quadrupole_coupling_size_MHz": 26.5, "highest_NQR_line_MHz": 7.9}, "O": {"Vzz_1e21_V_per_m2": -8.51, "asymmetry": 0.2, "Vzz_axis": "at 82° to its shortest bond (to Ge)", "isotope": "17O", "quadrupole_coupling_size_MHz": 5.27, "highest_NQR_line_MHz": 1.57}}}, "ground_state": {"method": "r²SCAN", "program": "dft", "energy_above_hull_meV_per_atom": 7, "magnetic_order": "antiferromagnetic"}, "notes_on_the_results": {"notes": ["By Löwdin's projections, O's p orbital along the axis of Vzz holds 1.77 electrons, and the two across it 1.57 each on average. These counts move charge from anions to cations, so they compare only between sites with like neighbours, and to about 0.03 electron. In our tests an imbalance of under 0.2 electron followed the gradient poorly.", "The gradients are those of the magnetic state, whose order, uneven filling of the orbitals or slight distortion can give a site a gradient or an asymmetry that the structure's symmetry forbids. Where it makes a site's atoms differ, the largest is given. Vzz runs from −8.51 to −8.18 at O. An NQR line leaves out the hyperfine field of that order, which would split it.", "The remaining notes are on the crystal's structure and ground state.", "A non-collinear magnetic order, of which none was calculated, is likely to be lower.", "Without a U, the gap in r²SCAN of a compound with moments on an open d shell can be several times too narrow."]}, "run_times": {"this_property": ["r²SCAN single point with electric field gradients (18 atoms, 180 k-points, spin-polarised): 26 s on 16 vCPUs (Intel Xeon).", "r²SCAN single point (18 atoms, 180 k-points, spin-polarised): 25 s on 16 vCPUs (Intel Xeon).", "Together these used 14 vCPU-minutes."]}}